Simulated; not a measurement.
{"formula": "La10Ga5Br4", "space_group": "I4/mcm", "property": "magnetic ground state among collinear orders", "method": {"name": "r²SCAN+rVV10", "program": "dft", "known_error": "On metals with no moment on V to Ni or in an f shell in our tests, it told rightly whether a magnet has a net moment or is an antiferromagnet in 4 of 7, gave moments to 7 of 18 that have no magnetic order, and made weak magnets' moments several times too large. Its competing phases and elements may have used any of our builds. Put on one zero, their energies agreed within 0.13 meV per atom in nine of ten, but about one magnetic run in fifty ended in another state."}, "notes": ["The moments are spins alone, and a site's is that within a sphere whose radius is about 0.4 of its atom's shortest bond.", "A label such as La1 counts that element's sites, in the structure's order.", "The polarisation is averaged over about 0.1 eV."], "caution": "Some of these results are doubtful; see the notes after them.", "structure": {"cell": {"a": 8.185, "c": 32.384}, "sites": [["La", "8f", 0, 0, 0.1545], ["La", "16l", 0.1676, 0.6676, 0.2028], ["La", "16l", 0.1703, 0.6703, 0.0734], ["Ga", "4a", 0, 0, 0.25], ["Ga", "16l", 0.1218, 0.6218, 0.3652], ["Br", "8f", 0, 0, 0.056], ["Br", "8h", 0.3568, 0.8568, 0]], "relaxed_in": "r²SCAN+rVV10", "starting_structure": "a measured one from the Crystallography Open Database"}, "values": {"magnetic_order": "ferromagnetic", "kind_of_order_is_decided_in_this_method": false, "net_moment_μB_per_formula_unit": 0.23, "magnetisation_T": 0.005, "site_moments_μB": {"La1": 0.12}, "spin_polarisation_at_fermi_level_percent": 10, "list_of_orders": [{"order": "parallel spins", "energy_meV_per_magnetic_atom": 0}, {"order": "no moments", "energy_meV_per_magnetic_atom": 20}]}, "ground_state": {"method": "r²SCAN+rVV10", "program": "dft", "energy_above_hull_meV_per_atom": 0}, "notes_on_the_results": {"notes": ["By their coarse meshes of k-points, the list's energies can be several meV off.", "The magnetic order is undecided, since a rougher run with opposed spins, which are slight within the atomic spheres, ended near or below parallel spins and wasn't followed up. The values are for the lowest of the other states. DFT often gives a metal weak moments that the real one lacks, so this one's may not be real.", "No state is clearly lower than this one, of those found from six collinear starts. The list's distances and energies, per magnetic atom, are from rougher runs with fewer k-points, on the structure relaxed from parallel spins. With the two compared states relaxed and with the full k-points, the best other state lies 20 meV per magnetic atom higher. One rougher run, whose opposed spins are slight within the atomic spheres, ended 2.3 meV per magnetic atom above parallel spins, and isn't counted among the other states. So parallel spins may lead by less or not at all. The atoms that count as magnetic here are 1/5 of the La."]}}